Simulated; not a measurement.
{"title": "Diffusion of Bi through TiC, by C vacancies", "series": ["Bi in conducting carbides, on a non-metal's site", "Guests in TiC, on the C site"], "method": "Plane-wave PAW DFT in our DFT code, in a neutral periodic cell of the ideal crystal, of fixed size, at 0 K, with no zero-point energy or spin–orbit coupling. The learned potential PET-OMat-S 1.0 proposed starting structures, and gives none of the values. r²SCAN relaxed them with quicker settings: a 2×2×2 k-mesh, a smearing of 0.2 eV, coarser grids, larger cores for a host's late metals, and plane waves that fade out around 390 eV. r²SCAN's energies are single points at those structures, on a 6×6×6 mesh (interpolated from a coarser one) with that cutoff at 390 eV and a search for lower electronic and magnetic states, and are extrapolated from a smearing of 0.1 eV to none. PBEsol, RPBE and optB86b-vdW gave single points on the coarse mesh, with spin only where r²SCAN has moments and with those structures stretched to each one's own lattice, and take r²SCAN's correction for the mesh.", "search": "The potential found 10 forms and tried 102 paths between them. r²SCAN then made 12 relaxations, screened the saddles that could matter by single points, and made 7 climbing-image elastic bands, from bent starts. No saddle's vibrations were calculated. The search allows one vacancy, within 5.6 Å of the guest, and at most one host atom on a wrong site, so it leaves out clusters of vacancies. This is diffusion through the perfect lattice, while in a real film grain boundaries are often much faster.", "definitions": "The migration barrier is the highest saddle of the lowest path found on which the guest can travel without end, over the defect's lowest form. The pair has to travel as a whole, so the vacancy must also get round the guest, or leave it and come back. A binding energy is positive where the two attract. The activation energies are the highest saddle over the lone guest on its site, with and without the cost of making the vacancy, and hold at low temperature while few guests are paired. But where a vacancy costs less than the binding energy, most guests on these sites are paired in equilibrium, so the one with equilibrium vacancies counts from the pair, and equals the migration barrier. Clusters aren't allowed for. A guest that prefers another sort of site has to pay that difference too. A removed host atom goes to a reservoir at either of two limits. Each is where the host meets that pure element (hexagonal close-packed Ti; diamond) or, if that comes first, where the other element's vacancies cost nothing. Each method has its own limits, which are named as in r²SCAN. These are outer bounds, which ignore antisites, the host's other compounds and any that the guest would form. A relaxation volume is by how much the defect would swell a free crystal, and directions are on the conventional cell's three axes.", "known_errors": "Against measurements, the main method's activation energies with equilibrium vacancies, taken at a pure element's chemical potential or midway between the two and not at these records' narrower limits, were 51% off on average (2.25 eV, and at worst 101% too high, for Mo in MoSi₂) for 10 cases in TiC, ZrC, NbC, NiAl, MoSi₂, TiSi₂, CoSi₂ and TiN, and 9 were too high. That misses our mark for the values. The other functionals erred alike. The cell's size and the search's limits explain a part. The rest, which wasn't tested, is probably that real samples are off stoichiometry, and diffuse by clusters of defects or along boundaries. So diffusion in a real film may be many decades faster. The barrier wasn't checked apart from the other terms. In tests, a final mesh 1.6 times as dense moved 9 barriers by 0.01 eV on average (0.4% of their size, and 0.03 eV at most), and 21 vacancies' formation energies by 0.03 eV on average (1.4% of their size, and 0.13 eV at most). Cells of twice the size moved 14 barriers by 0.09 eV on average (3.0% of their size, and 0.39 eV at most), and 12 vacancies' formation energies by 0.07 eV on average (2.3% of their size, and 0.29 eV at most). VASP in our DFT code's place moved 7 barriers by 0.01 eV on average (0.3% of their size, and 0.02 eV at most), and 4 vacancies' formation energies by 0.01 eV on average (0.3% of their size, and 0.02 eV at most). The search can miss a lower path or form. Of 53 routes that a test searched again, twice as hard and with other potentials, 4 ended with a saddle or a resting form over 0.1 eV lower, and 2 with one that much higher, by up to 23% of the barrier. Binding energies are less sure in proportion. The denser mesh moved 7 of them by 0.03 eV on average (9% of their size, and 0.06 eV at most), and the larger cells moved 10 by 0.04 eV (10%, and 0.14 eV at most).", "host": {"name": "TiC", "structure": "rock salt", "space_group": "Fm-3m (225)", "r²SCAN lattice constants, Å": [4.328, 4.328, 4.328], "r²SCAN bulk modulus, GPa": 263, "supercell": "128 sites, at least 12.24 Å from their images", "formation energy, eV per atom": {"r²SCAN": -1.04, "PBEsol": -0.93, "RPBE": -0.88, "optB86b-vdW": -0.97}, "r²SCAN mean Bader charges, e": {"Ti": 1.79, "C": -1.79}, "r²SCAN chemical potentials, in eV from the pure elements'": {"Ti-rich (where C vacancies cost nothing)": {"Ti": -1.29, "C": -0.8}, "C-rich": {"Ti": -2.09, "C": 0.0}}}, "values": {"migration barrier, eV": {"r²SCAN": 3.18, "PBEsol": 3.15, "RPBE": 2.88, "optB86b-vdW": 3.16}, "vacancy's formation energy, eV": {"against pure C": {"r²SCAN": 0.8, "PBEsol": 0.67, "RPBE": 0.5, "optB86b-vdW": 0.86}, "Ti-rich (where C vacancies cost nothing)": {"r²SCAN": 0.0, "PBEsol": 0.0, "RPBE": 0.0, "optB86b-vdW": 0.0}, "C-rich": {"r²SCAN": 0.8, "PBEsol": 0.67, "RPBE": 0.5, "optB86b-vdW": 0.86}}, "activation energy with equilibrium vacancies, eV": {"Ti-rich (where C vacancies cost nothing)": {"r²SCAN": 3.18, "PBEsol": 3.15, "RPBE": 2.88, "optB86b-vdW": 3.16}, "C-rich": {"r²SCAN": 3.82, "PBEsol": 3.66, "RPBE": 3.22, "optB86b-vdW": 3.85}}, "binding energy of the lowest pair, eV": {"r²SCAN": 0.16, "PBEsol": 0.16, "RPBE": 0.16, "optB86b-vdW": 0.16}, "activation energy at a fixed concentration of vacancies, eV": {"r²SCAN": 3.02, "PBEsol": 2.99, "RPBE": 2.72, "optB86b-vdW": 2.99}, "r²SCAN binding energy of a pair 5.3 Å apart, eV": 0.1, "the path's highest hop that moves the guest": {"in which": "the guest moves 2.83 Å", "its top over the lowest pair, eV": {"r²SCAN": 1.79, "PBEsol": 1.81, "RPBE": 1.58, "optB86b-vdW": 1.8}}, "directions": "That barrier is for travel in all three dimensions.", "agreement": "r²SCAN, PBEsol, RPBE and optB86b-vdW put the migration barrier from 2.88 to 3.18 eV, a spread of 9% of r²SCAN's value."}, "rates": {"about": "Each is log₁₀ of a rate in s⁻¹, as ν exp(−E/kT) with that functional's energy. ν is 18 THz, the frequency in a sine-shaped well of the limiting hop's r²SCAN height, length and mass. That leaves out the entropy and the number of equivalent hops, which can add two or more decades, and an error of 0.1 eV is 0.75 decades at 400 °C.", "one pair's passages over the highest saddle": {"100 °C": {"r²SCAN": -29.7, "PBEsol": -29.3, "RPBE": -25.6, "optB86b-vdW": -29.4}, "400 °C": {"r²SCAN": -10.6, "PBEsol": -10.3, "RPBE": -8.3, "optB86b-vdW": -10.4}, "800 °C": {"r²SCAN": -1.7, "PBEsol": -1.5, "RPBE": -0.3, "optB86b-vdW": -1.6}}}, "the lowest form, in r²SCAN": {"form": "The guest is on a site of C, 0.12 Å from its centre. Empty site: C (2.9 Å from the guest).", "guest's nearest atoms' distances, Å": {"Ti": [2.44, 2.44, 2.47, 2.47, 2.51, 2.51], "C": [3.03, 3.03, 3.04, 3.04, 3.1, 3.1, 3.15, 3.15, 3.15, 3.15]}, "guest's Bader charge, e": -0.54, "guest's Bader volume, Å³": 20.9, "guest's moment, μB": 0.0, "relaxation volume, Å³": 23.6, "atoms around the guest (x y z from it, Å)": "Ti 0.00 2.43 -0.24; Ti 0.00 -0.24 2.43; Ti -2.47 -0.09 -0.09; Ti 2.47 -0.09 -0.09; Ti 0.00 -2.50 -0.08; Ti 0.00 -0.08 -2.50; C -2.18 -0.08 2.11; C -2.18 2.11 -0.08; C 2.18 2.11 -0.08; C 2.18 -0.08 2.11; C 0.00 2.12 -2.26; C 0.00 -2.26 2.12; C 2.19 -2.26 -0.08; C 2.19 -0.08 -2.26; C -2.19 -2.26 -0.08; C -2.19 -0.08 -2.26; C 0.00 -2.26 -2.26"}, "the highest saddle, in r²SCAN": {"on a hop in which": "an atom of C moves 1.93 Å", "that atom's nearest atoms' distances, Å": {"C": [1.86], "Ti": [1.94, 1.97, 2.12]}, "guest's nearest atoms' distances, Å": {"Ti": [2.44, 2.44, 2.46, 2.48, 2.52, 2.55], "C": [3.02, 3.03, 3.06, 3.07, 3.12, 3.16]}, "guest's Bader charge, e": -0.64, "guest's Bader volume, Å³": 21.7, "guest's moment, μB": 0.0, "relaxation volume, Å³": 29.2, "atoms around the guest (x y z from it, Å)": "Ti 0.09 2.42 0.25; Ti 0.03 -0.36 -2.42; Ti -2.43 -0.34 0.07; Ti 2.48 -0.17 0.11; Ti 0.03 -0.17 2.51; Ti 0.05 -2.55 0.10; C 2.22 2.04 0.10; C -2.16 -0.24 -2.11; C 2.22 -0.17 -2.09; C 0.03 2.05 2.28; C -2.15 -0.16 2.26; C 0.05 -2.36 -2.11; C 2.22 -0.17 2.28; C -2.16 -2.34 0.10; C 2.22 -2.34 0.10; C -1.85 2.62 -0.58; C 0.04 -2.34 2.28"}, "path": {"about": "Energies here are r²SCAN's with the quicker settings, over form A, which is the lowest with the final ones. These hops can be repeated without end, and each round advances the guest by 1.53 Å along [1 0 -1] on average.", "forms": {"A": {"energy, eV": 0.0, "form": "The guest is on a site of C, 0.12 Å from its centre. Empty site: C (2.9 Å from the guest)."}, "B": {"energy, eV": 2.33, "form": "The guest is on a site of C, 0.25 Å from its centre. Empty or shared sites: C (2.8 Å from the guest), C (2.8 Å from the guest). An atom of C (3.5 Å from the guest) lies off the sites, 1.41 Å from an atom of C."}}, "hops": [{"from": "A", "to": "B", "in which": "an atom of C moves 1.93 Å", "top, eV": 3.17}, {"from": "B", "to": "A", "in which": "an atom of C moves 1.93 Å", "top, eV": 3.17}, {"from": "A", "to": "A", "in which": "the guest moves 2.83 Å", "top, eV": 1.82}]}, "run_times": ["r²SCAN relaxation of the perfect supercell, in our DFT code (128 atoms): 61 s on 16 vCPUs (AMD EPYC).", "r²SCAN single points at the full cutoff, on the fine mesh with a search for lower electronic states, and on the coarse mesh, in our DFT code, 2 runs (127 to 128 atoms): 346 to 355 s each on 32 vCPUs (AMD EPYC).", "single points in PBEsol, RPBE, optB86b-vdW, in our DFT code, 2 runs (127 to 128 atoms): 92 to 114 s each on 8 vCPUs (AMD EPYC).", "relaxations of a reference crystal or molecule in each functional, in our DFT code, 8 runs (2 to 8 atoms): 4 to 50 s each on 8 vCPUs (AMD EPYC, Intel Xeon 6975P-C).", "a search for forms and paths with the learned potential PET-OMat-S 1.0, which only proposes structures (127 atoms): 1,105 s on 8 vCPUs (Intel Xeon).", "a stretch of the search for the lowest path, which is many r²SCAN relaxations and elastic bands, in our DFT code (127 atoms): 158 s on one H100.", "r²SCAN single points at the full cutoff, on the fine mesh with a search for lower electronic states, and on the coarse mesh, in our DFT code, 5 runs (127 to 128 atoms): 26 to 38 s each on one H100.", "single points in PBEsol, RPBE, optB86b-vdW, in our DFT code, 2 runs (127 to 128 atoms): 14 to 22 s each on one H100.", "a search for single sites' forms with the learned potential PET-OMat-S 1.0, which only proposes structures, 2 runs (127 to 128 atoms): 74 to 354 s each on 4 vCPUs (AMD EPYC).", "r²SCAN relaxations of one site, in our DFT code, 2 runs (127 to 128 atoms): 51 to 69 s each on 8 vCPUs (AMD EPYC, AMD EPYC 9755)."]}